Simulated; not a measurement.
{"material": "amorphous SiO₂/largely crystalline HfO₂ with an oxide layer of 50% Ce and 50% Dy", "family": "dipole layers between amorphous silica and largely crystalline hafnia", "design": {"dopant": "Ce", "codopant": "Dy", "share": 50}, "added_cations_1e14_per_cm2": {"Ce": 3.63, "Dy": 3.63}, "method": "Learned potentials made this structure. NEP89 quenched the two films, and PET-MAD relaxed them, and then, with every mass set to 25 u, melted the middle of the stack at 5000 K, held it at 3200 K for 4.5 ps, cooled it to 1400 K in 9 ps and then to 100 K, and relaxed it. r²SCAN in our DFT code at 500 eV (PAW, Γ point, dipole correction) then relaxed it for up to 12 steps, towards 0.12 eV/Å. Atoms tagged 0 stayed where the potentials put them, and those tagged 2 moved as one body. The undoped stacks' and crystalline oxides' values were calculated beforehand in our DFT code, with the same PAW files. A threshold shift is the vacuum step of a blank, which is the same stack with a layer of HfO₂, less this stack's. The learned potential is poor for open 4f shells, so it melted Y in place of Dy, and only the DFT relaxation tells the two apart. There Dy is trivalent, with its 4f electrons held in the core, so their levels are left out of the gap.", "check_against_measurements": "This method missed its check: for six elements, differences between mean shifts were 0.32 V off, where 0.25 was allowed and predicting no change gives 0.44. That supports a large change's direction, and not its size. The other quantities are unchecked. No measured shift was compared for Ce. Measured with Dy alone, in other stacks: about −0.25 V from a 1 nm cap, of which an unknown share reached the interface (Van Elshocht et al., Journal of Vacuum Science and Technology B 27, 209, 2009).", "limits": "There is no silicon channel, gate metal or fixed charge, and the layer was put at the interface by hand. The potentials have no explicit long-range electrostatics. PET-MAD's energies favour large dipoles more than r²SCAN's do, so it probably exaggerates differences between layers. The slab's free faces can set its gap. The melt's height is fixed by an assumed volume for each oxide, which the added thickness mostly repeats.", "note": "This is one small glass. Its step scatters from glass to glass by 0.6 to 1.2 V, depending on the layer, so only the mean of many is a prediction. A state's shares are as our DFT code divides it among the atoms, and another division would give other shares.", "caution": "Some of these results are doubtful; see the notes after them.", "zero_of_the_shifts": "The blank only adds HfO₂ to HfO₂, which should shift nothing, yet its vacuum step lies 0.26 ± 0.05 V from that of the stack with no layer, for an unknown cause. So the zero of these shifts is unsure by about that much, and those from the blank were mostly more negative than the measured ones.", "threshold_shift_of_all_cells_V": {"mean": -0.493, "standard_error": 0.064, "cells": 121, "mean_from_the_stack_with_no_layer": -0.224}, "r2SCAN": {"vacuum_step_hafnia_less_silica_eV": -0.478, "slab_gap_eV": 1.192, "highest_filled_state_shares": {"O": 0.95, "Si": 0.0, "Hf": 0.05, "Ce": 0.0, "Dy": 0.0}, "lowest_empty_state_shares": {"O": 0.05, "Si": 0.0, "Hf": 0.0, "Ce": 0.95, "Dy": 0.0}, "threshold_shift_V": -0.538, "largest_force_left_eV_per_angstrom": 0.071, "dopants": {"Ce": {"effective_coordination_number": 5.54, "oxygen_bond_angstrom": 2.261, "share_of_its_oxygens_on_Si": 0.45, "share_of_its_oxygens_on_Hf": 0.59}, "Dy": {"effective_coordination_number": 5.15, "oxygen_bond_angstrom": 2.255, "share_of_its_oxygens_on_Si": 0.63, "share_of_its_oxygens_on_Hf": 0.21}}, "Si_O_Si_bridges": 37, "oxygens_on_one_Si": 22, "O_O_bonds": 0}, "structure_from_the_learned_potentials": {"cell_angstrom": [10.5, 10.5, 30.0], "elements": "O Si O O O Si Si Si Si O O Si O O O O Si O O O O O O Si O Si O O O O O Si O O O O Si O O Si O O Si O Si Si O O O Si Si Si Si O Si Si O Si O O O Si Si O O O O O O O O O O Hf O O O Hf Hf Hf O O O Hf O O O O Hf Hf Hf Hf O Hf Hf O O O O O Hf Hf O O O Hf Hf Hf O O O O O O O Hf O O O O O O O Hf O O Hf Hf Hf O O Hf O O O O Hf O O O O O O Hf O Ce Dy O O O O O O O O O O O Dy Ce O Dy O Dy Ce Ce", "tags": "1001110111111100000110001101011101111010101110000101000111010000011100012222111221212111111121221122212122212222111211122112121221112211221122121111111111111111111111", "positions_angstrom": [[8.465, 2.699, 10.865], [4.524, 10.298, 6.076], [1.972, 4.996, 6.622], [3.363, 10.238, 10.257], [2.447, 5.327, 10.941], [4.749, 6.126, 14.332], [3.104, 3.962, 7.192], [2.031, 9.648, 17.585], [6.001, 7.553, 10.23], [1.04, 8.935, 10.178], [7.587, 9.208, 13.773], [2.243, 9.328, 11.191], [0.856, 2.094, 14.759], [7.492, 4.905, 11.054], [4.598, 0.019, 7.714], [3.506, 0.895, 5.413], [0.924, 6.164, 7.087], [7.426, 4.479, 6.469], [9.435, 8.549, 8.786], [1.065, 3.557, 9.623], [9.986, 6.828, 10.83], [1.912, 10.171, 7.017], [0.801, 6.593, 8.656], [9.848, 1.529, 6.42], [8.861, 4.836, 20.94], [6.296, 8.593, 13.014], [3.828, 8.836, 5.852], [7.231, 0.805, 12.062], [4.62, 3.964, 6.525], [4.02, 5.864, 12.92], [4.742, 6.571, 10.492], [0.058, 7.736, 9.658], [3.237, 8.404, 8.37], [5.84, 3.046, 11.872], [6.984, 6.672, 9.248], [5.106, 9.642, 12.735], [1.768, 1.815, 16.063], [7.57, 10.186, 7.669], [1.42, 5.187, 18.445], [2.565, 8.672, 6.896], [2.025, 10.404, 12.321], [9.697, 3.078, 6.827], [7.376, 3.46, 11.89], [3.728, 6.51, 18.358], [8.918, 7.139, 18.53], [2.15, 1.126, 6.296], [9.974, 0.565, 7.733], [9.91, 5.659, 6.703], [6.497, 2.114, 7.056], [2.581, 3.936, 10.023], [7.138, 0.727, 6.486], [8.629, 1.113, 11.301], [8.919, 4.444, 7.175], [8.658, 4.427, 8.793], [4.135, 9.626, 8.999], [7.22, 5.084, 9.452], [5.515, 8.95, 9.561], [3.488, 6.425, 11.508], [6.092, 4.233, 8.671], [8.389, 5.998, 15.074], [2.488, 2.455, 7.191], [8.942, 10.105, 8.551], [6.124, 3.7, 7.128], [1.508, 7.546, 6.413], [8.492, 1.073, 5.641], [6.747, 7.885, 11.616], [8.783, 0.204, 10.014], [0.325, 4.003, 12.567], [3.309, 4.565, 8.657], [6.03, 0.002, 5.54], [0.724, 1.404, 5.563], [3.135, 2.696, 10.91], [3.645, 2.797, 22.77], [5.395, 3.914, 23.051], [0.149, 5.324, 22.569], [5.389, 5.284, 24.52], [10.135, 7.304, 19.659], [6.984, 0.15, 20.384], [3.54, 5.558, 20.291], [7.148, 1.33, 24.16], [7.146, 0.074, 22.578], [1.028, 2.402, 17.41], [1.894, 0.034, 24.532], [4.805, 2.749, 15.081], [7.143, 8.048, 22.761], [3.695, 2.02, 13.546], [5.399, 9.348, 20.871], [5.465, 4.688, 14.794], [3.606, 10.418, 20.467], [1.904, 2.898, 19.279], [10.354, 4.122, 17.491], [2.323, 6.326, 16.917], [3.634, 5.324, 22.569], [0.319, 5.36, 20.426], [8.899, 3.912, 23.054], [8.892, 5.287, 24.521], [1.978, 9.236, 20.996], [6.414, 6.689, 16.931], [8.901, 0.035, 24.53], [5.396, 0.035, 24.534], [5.393, 9.165, 23.061], [5.587, 2.925, 19.156], [3.642, 0.073, 22.577], [2.234, 1.278, 20.177], [0.148, 2.797, 22.771], [3.639, 6.576, 24.154], [1.896, 3.915, 23.057], [6.671, 0.564, 17.064], [0.147, 0.075, 22.573], [0.142, 8.049, 22.764], [5.399, 2.477, 24.58], [1.888, 7.728, 24.584], [6.855, 9.671, 18.698], [7.242, 1.604, 18.958], [3.415, 9.661, 18.523], [3.647, 1.328, 24.16], [1.815, 8.184, 16.948], [0.747, 9.947, 18.55], [1.938, 4.068, 20.953], [1.898, 2.477, 24.587], [5.394, 7.725, 24.582], [2.103, 0.256, 16.402], [3.138, 2.669, 16.084], [7.141, 6.578, 24.15], [9.082, 5.597, 18.008], [7.138, 5.323, 22.565], [6.998, 5.523, 20.499], [8.894, 9.165, 23.057], [0.148, 1.326, 24.161], [6.185, 1.336, 14.922], [5.487, 4.085, 20.922], [0.173, 9.188, 20.223], [7.15, 2.798, 22.767], [8.889, 7.727, 24.581], [1.94, 6.57, 20.699], [5.121, 1.297, 20.29], [1.892, 9.165, 23.058], [3.641, 8.048, 22.77], [6.787, 4.494, 18.757], [10.444, 3.499, 19.431], [1.892, 5.285, 24.531], [8.897, 2.478, 24.587], [7.563, 7.174, 19.43], [0.142, 6.579, 24.154], [5.699, 2.604, 17.064], [5.408, 8.011, 18.493], [7.604, 8.215, 15.749], [3.658, 6.398, 15.466], [5.235, 6.655, 20.409], [5.822, 7.363, 14.075], [9.034, 8.159, 17.355], [0.804, 5.155, 15.947], [8.958, 3.521, 16.127], [8.835, 9.684, 20.848], [8.049, 3.417, 13.358], [9.799, 1.038, 12.406], [8.264, 0.076, 16.128], [5.766, 9.333, 16.577], [1.443, 1.954, 12.639], [4.808, 1.147, 11.98], [3.712, 3.748, 18.99], [10.159, 4.708, 10.611], [2.846, 7.901, 11.683], [8.195, 0.915, 14.133], [9.837, 4.622, 14.297], [7.165, 4.8, 16.569]]}, "structure_after_r2SCAN": {"cell_angstrom": [10.5, 10.5, 30.0], "elements": "O Si O O O Si Si Si Si O O Si O O O O Si O O O O O O Si O Si O O O O O Si O O O O Si O O Si O O Si O Si Si O O O Si Si Si Si O Si Si O Si O O O Si Si O O O O O O O O O O Hf O O O Hf Hf Hf O O O Hf O O O O Hf Hf Hf Hf O Hf Hf O O O O O Hf Hf O O O Hf Hf Hf O O O O O O O Hf O O O O O O O Hf O O Hf Hf Hf O O Hf O O O O Hf O O O O O O Hf O Ce Dy O O O O O O O O O O O Dy Ce O Dy O Dy Ce Ce", "tags": "1001110111111100000110001101011101111010101110000101000111010000011100012222111221212111111121221122212122212222111211122112121221112211221122121111111111111111111111", "positions_angstrom": [[8.417, 2.717, 10.894], [4.524, 10.298, 6.076], [1.972, 4.996, 6.622], [3.336, 10.284, 10.216], [2.372, 5.381, 10.929], [4.49, 6.302, 14.41], [3.104, 3.962, 7.192], [1.77, 9.824, 17.805], [5.95, 7.558, 10.3], [1.01, 8.973, 10.158], [7.348, 9.379, 13.848], [2.202, 9.421, 11.159], [0.614, 2.108, 14.893], [7.501, 4.931, 11.055], [4.598, 0.019, 7.714], [3.506, 0.895, 5.413], [0.924, 6.164, 7.087], [7.426, 4.479, 6.469], [9.435, 8.549, 8.786], [1.02, 3.599, 9.636], [9.972, 6.844, 10.825], [1.912, 10.171, 7.017], [0.801, 6.593, 8.656], [9.848, 1.529, 6.42], [8.584, 5.13, 21.08], [6.095, 8.724, 13.057], [3.828, 8.836, 5.852], [7.099, 0.891, 12.053], [4.62, 3.964, 6.525], [3.799, 5.966, 12.991], [4.688, 6.576, 10.562], [0.059, 7.74, 9.653], [3.237, 8.404, 8.37], [5.756, 3.155, 11.831], [6.944, 6.688, 9.313], [4.94, 9.786, 12.696], [1.514, 1.975, 16.227], [7.57, 10.186, 7.669], [1.125, 5.459, 18.53], [2.565, 8.672, 6.896], [1.963, 10.543, 12.251], [9.697, 3.078, 6.827], [7.309, 3.492, 11.892], [3.47, 6.773, 18.466], [8.635, 7.386, 18.618], [2.15, 1.126, 6.296], [9.974, 0.565, 7.733], [9.91, 5.659, 6.703], [6.497, 2.114, 7.056], [2.534, 3.989, 10.015], [7.138, 0.727, 6.486], [8.527, 1.116, 11.324], [8.919, 4.444, 7.175], [8.658, 4.427, 8.793], [4.135, 9.626, 8.999], [7.216, 5.096, 9.454], [5.489, 8.941, 9.586], [3.389, 6.493, 11.527], [6.092, 4.233, 8.671], [8.107, 6.225, 15.137], [2.488, 2.455, 7.191], [8.942, 10.105, 8.551], [6.124, 3.7, 7.128], [1.508, 7.546, 6.413], [8.492, 1.073, 5.641], [6.62, 7.94, 11.717], [8.738, 0.223, 10.018], [0.158, 4.089, 12.702], [3.309, 4.565, 8.657], [6.03, 0.002, 5.54], [0.724, 1.404, 5.563], [3.112, 2.753, 10.892], [3.386, 3.196, 22.924], [5.136, 4.313, 23.205], [-0.111, 5.723, 22.723], [5.129, 5.684, 24.674], [9.817, 7.521, 19.777], [6.749, 0.459, 20.521], [3.266, 5.896, 20.431], [6.888, 1.73, 24.315], [6.886, 0.473, 22.733], [0.783, 2.675, 17.52], [1.634, 0.434, 24.687], [4.57, 2.928, 15.171], [6.883, 8.447, 22.916], [3.503, 2.204, 13.588], [5.163, 9.681, 21.022], [5.217, 4.881, 14.905], [3.366, 10.731, 20.632], [1.655, 3.232, 19.397], [10.082, 4.377, 17.586], [2.08, 6.543, 17.028], [3.374, 5.724, 22.724], [0.03, 5.641, 20.562], [8.639, 4.312, 23.208], [8.632, 5.686, 24.675], [1.725, 9.612, 21.171], [6.118, 6.976, 17.019], [8.641, 0.434, 24.685], [5.136, 0.435, 24.688], [5.133, 9.565, 23.215], [5.313, 3.22, 19.276], [3.383, 0.472, 22.731], [2.038, 1.586, 20.198], [-0.112, 3.197, 22.926], [3.379, 6.975, 24.309], [1.636, 4.314, 23.212], [6.465, 0.837, 17.197], [-0.113, 0.474, 22.727], [-0.118, 8.448, 22.919], [5.14, 2.877, 24.735], [1.628, 8.127, 24.738], [6.613, 9.976, 18.828], [6.998, 1.916, 19.085], [3.164, 9.831, 18.72], [3.387, 1.727, 24.315], [1.564, 8.388, 17.092], [0.475, 10.089, 18.755], [1.688, 4.408, 21.079], [1.638, 2.876, 24.742], [5.134, 8.124, 24.737], [1.858, 0.448, 16.644], [2.888, 2.816, 16.146], [6.881, 6.977, 24.304], [8.786, 5.847, 18.073], [6.878, 5.723, 22.719], [6.72, 5.822, 20.64], [8.634, 9.565, 23.211], [-0.112, 1.726, 24.315], [5.986, 1.582, 14.975], [5.225, 4.409, 21.053], [-0.082, 9.357, 20.443], [6.89, 3.198, 22.921], [8.629, 8.127, 24.736], [1.653, 6.922, 20.76], [4.887, 1.615, 20.433], [1.632, 9.565, 23.212], [3.381, 8.448, 22.925], [6.505, 4.792, 18.873], [10.178, 3.803, 19.543], [1.632, 5.685, 24.686], [8.637, 2.877, 24.742], [7.274, 7.434, 19.506], [-0.118, 6.979, 24.309], [5.439, 2.845, 17.166], [5.151, 8.303, 18.637], [7.32, 8.491, 15.864], [3.374, 6.59, 15.518], [4.97, 6.984, 20.537], [5.552, 7.546, 14.145], [8.771, 8.397, 17.436], [0.536, 5.36, 16.011], [8.682, 3.795, 16.203], [8.588, 9.967, 20.997], [7.919, 3.492, 13.39], [9.657, 1.055, 12.478], [8.018, 0.302, 16.211], [5.528, 9.635, 16.698], [1.224, 2.023, 12.817], [4.593, 1.322, 11.983], [3.456, 4.068, 19.093], [10.116, 4.717, 10.685], [2.792, 7.992, 11.671], [7.976, 1.076, 14.182], [9.558, 4.866, 14.377], [6.888, 5.09, 16.693]]}, "notes_on_the_results": {"known_limit": "Where our DFT code holds a lanthanide's 4f shell in the core, it uses pslibrary's PAW files with an added f projector. That projector was set by agreement with VASP, so a repeat in VASP isn't wholly independent. "}, "run_times": ["melt and quench of 2 cells with the learned potential PET-MAD, 64 runs (166 atoms): 2,069 to 6,482 s each on 4 vCPUs (AMD EPYC, Intel Xeon).", "r²SCAN relaxation in our DFT code, 128 runs (166 atoms): 449 to 12,205 s each on 16 vCPUs (AMD EPYC, Intel Xeon).", "HSE06 single point in our DFT code, 3 runs (166 atoms): 586 to 864 s each on 16 vCPUs (AMD EPYC, Intel Xeon)."]}